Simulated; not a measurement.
{"material": "HfB₂ on Ge(110)", "family": "metallic compounds on silicon and germanium", "design": {"semiconductor": "Ge", "face": "(110)", "contact": "HfB2"}, "name": "HfB₂ on Ge(110)", "semiconductor": "Ge", "semiconductor_face": "(110)", "contact": "HfB2", "contact_structure": "AlB₂ type", "contact_space_group": "P6/mmm", "spin": "none, so any magnetic order is left out", "terminating_element": null, "segregated_element": null, "method": "Periodic cells of alternating semiconductor and contact, each with two interfaces and its own orientation of the contact, which takes the strain. The learned potential PET-MAD chose each cell's endings and arrangement. Our DFT code then relaxed all but the semiconductor's middle in r²SCAN (PAW, 480 eV). A barrier joins r²SCAN's Fermi level to the bulk's HSE06 band edges through the electrostatic potential in that middle, with spin–orbit coupling in the valence edge. It and the interface energy are means of the cell's two interfaces. The interface energy is against the bulk semiconductor and the strained contact, whose strain energy is the learned potential's, at the chemical potentials given, which are in the middle of any range that is left free, and against the pure element for any added atoms. That with no reservoir has each cell at the potentials that favour it least, of those that the two crystals allow. A relaxation has settled once its forces are under 0.12 eV/Å and the next step promises under 0.03 eV, or once they are under 0.35 eV/Å and two steps have gained under 0.03 eV.", "check_against_measurements": {"summary": "This method failed its comparison with measurements on such contacts. Against published barriers of 12 compound contacts on Si and Ge, half of them sputtered nitrides and most with one reading, it was 0.30 eV off (root mean square). The difference between two contacts was 0.36 eV off, which is worse than the 0.26 eV of predicting none, and had the right sign in only 7 of 18 pairs that differ by 0.2 eV or more. Three of the nitrides, including the worst miss, had an amorphous layer at the interface, which the calculation lacks, but it fails without them too. SiGe and interface energies are unchecked. So these values are this method's, and aren't known to be a real contact's.", "properties": {}}, "known_limit": "In the comparison with measurements, six of the seven contacts on Ge whose electron barriers were calculated under 0.35 eV measure 0.49 to 0.60 eV. So a low calculated electron barrier on Ge, or a high one for holes, is probably not a real contact's.", "notes": ["every interface is clean and at 0 K; the search lets the outer 3 to 4 Å of each crystal mix, which for a reactive metal can take up most or all of the contact, as that may be only 11 Å thick", "the search is short and can miss the lowest arrangement, and the barriers have no image lowering or band bending", "the k-mesh is shifted to leave out the zone's centre, so states at a band's very edge aren't sampled; a negative barrier means that the Fermi level lies in the band, and its size is rough", "VASP supplied the band edges' small steps from the k-mesh to the true extrema, and the spin–orbit shift"], "caution": "Some of these results are doubtful; see the notes after them.", "electron_barrier_eV": 0.39, "hole_barrier_eV": 0.26, "hse06_band_gap_eV": 0.65, "interface_energy_J_per_m2": 1.83, "interface_energy_with_no_reservoir_J_per_m2": 3.23, "values_are": "means over the cells", "cells_without_a_result": 0, "barrier_standard_error_eV": 0.07, "barrier_standard_error_is": "from the 0.14 eV by which such a contact's cells usually scatter", "chemical_potentials_against_the_elements_eV": {"Ge": 0.0, "Hf": -1.6, "B": -0.8}, "cells": [{"contact_face": "(10-10)", "contact_strains_percent": [4.5, -0.1], "area_angstrom2": 68.3, "formula": "B60Ge74Hf36", "electron_barrier_eV": 0.47, "hole_barrier_eV": 0.18, "interface_energy_J_per_m2": 2.03, "k_mesh": [4, 4, 1], "largest_force_eV_per_angstrom": 0.099, "relaxation_settled": true, "thickest_mixed_layer_angstrom": 0.0, "contact_atoms": 96, "contact_atoms_over_3.6_angstrom_from_the_semiconductors": 68, "structure_from_the_learned_potential": {"lattice_angstrom": [[4.013, 5.676, 0.0], [-8.027, 5.676, 0.0], [1.33, -0.953, 39.925]], "species": ["Hf", "Hf", "Hf", "Hf", "Hf", "Hf", "B", "B", "B", "B", "B", "B", "B", "B", "B", "B", "B", "B", "Hf", "Hf", "Hf", "Hf", "Hf", "Hf", "Ge", "Ge", "Ge", "Ge", "Ge", "Ge", "Ge", "Ge", "Ge", "Ge", "Ge", "Ge", "Ge", "Ge", "Ge", "Ge", "Ge", "Ge", "Ge", "Ge", "Ge", "Ge", "Ge", "Ge", "Ge", "Ge", "Ge", "Ge", "Ge", "Ge", "Ge", "Ge", "Ge", "Ge", "Ge", "Ge", "Ge", "Ge", "Ge", "Ge", "Ge", "Ge", "Ge", "Ge", "Ge", "Ge", "Ge", "Ge", "Ge", "Ge", "Ge", "Ge", "Ge", "Ge", "Ge", "Ge", "Ge", "Ge", "Ge", "Ge", "Ge", "Ge", "Ge", "Ge", "Ge", "Ge", "Ge", "Ge", "Ge", "Ge", "Ge", "Ge", "Ge", "Ge", "Hf", "Hf", "Hf", "Hf", "Hf", "Hf", "B", "B", "B", "B", "B", "B", "B", "B", "B", "B", "B", "B", "Hf", "Hf", "Hf", "Hf", "Hf", "Hf", "B", "B", "B", "B", "B", "B", "B", "B", "B", "B", "B", "B", "Hf", "Hf", "Hf", "Hf", "Hf", "Hf", "B", "B", "B", "B", "B", "B", "B", "B", "B", "B", "B", "B", "Hf", "Hf", "Hf", "Hf", "Hf", "Hf", "B", "B", "B", "B", "B", "B", "B", "B", "B", "B", "B", "B"], "cartesian_positions_angstrom": [[-7.681, 5.447, -16.674], [-2.333, 1.664, -16.674], [-5.672, 8.289, -16.671], [-0.329, 4.497, -16.671], [-3.0, 6.393, -16.666], [-5.007, 3.556, -16.666], [2.018, 4.971, -15.771], [0.008, 2.139, -15.771], [-5.335, 5.927, -15.764], [-0.666, 6.858, -15.764], [-3.334, 8.761, -15.759], [-2.666, 4.024, -15.759], [-6.671, 6.87, -14.901], [0.673, 5.916, -14.9], [-1.995, 7.806, -14.891], [-4.002, 4.981, -14.891], [-4.668, 9.712, -14.882], [-1.329, 3.075, -14.882], [-0.994, 0.716, -14.013], [-6.34, 4.516, -13.98], [0.339, 8.267, -13.981], [1.013, 3.554, -13.981], [-4.335, 7.362, -13.971], [-1.665, 5.42, -13.971], [-6.699, 6.924, -12.542], [0.702, 5.864, -12.542], [-2.026, 7.868, -12.476], [-3.973, 4.909, -12.473], [-1.366, 3.001, -12.32], [-4.639, 9.782, -12.325], [-6.14, 6.84, -10.047], [0.119, 5.933, -10.048], [-2.024, 7.147, -10.061], [-3.994, 5.634, -10.059], [-1.84, 1.64, -10.039], [-4.178, 11.132, -10.037], [1.948, 2.755, -8.093], [0.061, 4.34, -8.094], [-2.017, 8.526, -8.028], [-3.999, 4.247, -8.03], [-1.935, 2.923, -7.976], [-4.083, 9.847, -7.977], [-2.007, 7.095, -6.02], [-6.02, 7.095, -6.02], [2.007, 7.095, -6.02], [-4.013, 5.676, -6.02], [-8.027, 5.676, -6.02], [0.0, 5.676, -6.02], [-4.013, 4.257, -4.013], [-4.013, 9.932, -4.013], [0.0, 4.257, -4.013], [-2.007, 8.514, -4.013], [-6.02, 8.514, -4.013], [-2.007, 2.838, -4.013], [-2.007, 7.095, -2.007], [-6.02, 7.095, -2.007], [2.007, 7.095, -2.007], [-4.013, 5.676, -2.007], [-8.027, 5.676, -2.007], [0.0, 5.676, -2.007], [-4.013, 4.257, 0.0], [-4.013, 9.932, 0.0], [0.0, 4.257, 0.0], [-2.007, 8.514, 0.0], [-6.02, 8.514, 0.0], [-2.007, 2.838, 0.0], [-2.007, 7.095, 2.007], [-6.02, 7.095, 2.007], [2.007, 7.095, 2.007], [-4.013, 5.676, 2.007], [-8.027, 5.676, 2.007], [0.0, 5.676, 2.007], [-4.013, 4.257, 4.013], [-4.013, 9.932, 4.013], [0.0, 4.257, 4.013], [-2.007, 8.514, 4.013], [-6.02, 8.514, 4.013], [-2.007, 2.838, 4.013], [-2.007, 7.095, 6.02], [-6.02, 7.095, 6.02], [2.007, 7.095, 6.02], [-4.013, 5.676, 6.02], [-8.027, 5.676, 6.02], [0.0, 5.676, 6.02], [-2.061, 2.949, 7.918], [-3.964, 9.82, 7.919], [2.001, 2.798, 8.067], [0.001, 4.294, 8.067], [-4.074, 4.36, 8.16], [-1.951, 8.409, 8.163], [1.904, 7.008, 9.765], [-7.932, 5.763, 9.765], [-6.045, 7.265, 10.269], [0.021, 5.499, 10.272], [-4.07, 5.045, 10.696], [-1.959, 7.72, 10.697], [-4.717, 9.609, 11.148], [-1.305, 3.158, 11.146], [0.299, 8.275, 12.397], [-2.312, 10.175, 12.398], [3.006, 6.384, 12.446], [1.002, 3.549, 12.418], [-4.32, 7.289, 12.416], [-1.708, 5.485, 12.415], [0.681, 5.936, 13.335], [-6.703, 6.838, 13.336], [-4.016, 4.954, 13.347], [-2.007, 7.821, 13.347], [-1.356, 3.066, 13.336], [-4.667, 9.708, 13.338], [-2.693, 4.015, 14.21], [-0.666, 6.864, 14.215], [-3.332, 8.756, 14.21], [-5.36, 5.907, 14.216], [0.004, 2.119, 14.22], [1.998, 4.976, 14.222], [-0.337, 4.5, 15.106], [-5.686, 8.273, 15.106], [-3.011, 6.387, 15.113], [-1.004, 9.224, 15.118], [1.667, 7.333, 15.125], [-3.677, 11.116, 15.125], [-0.002, 2.131, 16.036], [2.006, 4.965, 16.037], [-2.676, 4.02, 16.034], [-0.67, 6.86, 16.04], [-5.352, 5.912, 16.04], [-3.346, 8.752, 16.034], [-1.338, 3.076, 16.936], [0.667, 5.911, 16.939], [-4.014, 4.966, 16.937], [-2.008, 7.805, 16.938], [-6.689, 6.86, 16.939], [-4.684, 9.695, 16.936], [0.334, 8.278, 17.836], [-1.673, 5.44, 17.832], [-2.342, 10.17, 17.835], [-4.348, 7.333, 17.831], [3.009, 6.387, 17.836], [1.003, 3.549, 17.832], [-1.338, 3.076, 18.733], [0.669, 5.912, 18.734], [-4.012, 4.967, 18.733], [-2.007, 7.805, 18.733], [-6.689, 6.86, 18.733], [-4.682, 9.696, 18.733], [-2.675, 4.021, 19.641], [-0.669, 6.858, 19.641], [-5.35, 5.913, 19.64], [-3.344, 8.75, 19.64], [-0.0, 2.129, 19.64], [2.006, 4.966, 19.64], [-1.002, 9.225, 20.539], [-3.008, 6.387, 20.538], [-3.678, 11.116, 20.537], [-5.685, 8.278, 20.536], [1.672, 7.332, 20.539], [-0.334, 4.494, 20.538], [-2.674, 4.021, 21.437], [-0.668, 6.858, 21.437], [-5.348, 5.914, 21.435], [-3.343, 8.75, 21.434], [0.001, 2.129, 21.434], [2.006, 4.964, 21.435], [-4.01, 4.969, 22.339], [-2.004, 7.804, 22.339], [-6.686, 6.86, 22.335], [-4.683, 9.695, 22.335], [-1.338, 3.075, 22.339], [0.668, 5.91, 22.339]]}, "structure_relaxed_in_r2scan": {"lattice_angstrom": [[4.013, 5.676, 0.0], [-8.027, 5.676, 0.0], [1.328, -0.95, 39.95]], "species": ["Hf", "Hf", "Hf", "Hf", "Hf", "Hf", "B", "B", "B", "B", "B", "B", "B", "B", "B", "B", "B", "B", "Hf", "Hf", "Hf", "Hf", "Hf", "Hf", "Ge", "Ge", "Ge", "Ge", "Ge", "Ge", "Ge", "Ge", "Ge", "Ge", "Ge", "Ge", "Ge", "Ge", "Ge", "Ge", "Ge", "Ge", "Ge", "Ge", "Ge", "Ge", "Ge", "Ge", "Ge", "Ge", "Ge", "Ge", "Ge", "Ge", "Ge", "Ge", "Ge", "Ge", "Ge", "Ge", "Ge", "Ge", "Ge", "Ge", "Ge", "Ge", "Ge", "Ge", "Ge", "Ge", "Ge", "Ge", "Ge", "Ge", "Ge", "Ge", "Ge", "Ge", "Ge", "Ge", "Ge", "Ge", "Ge", "Ge", "Ge", "Ge", "Ge", "Ge", "Ge", "Ge", "Ge", "Ge", "Ge", "Ge", "Ge", "Ge", "Ge", "Ge", "Hf", "Hf", "Hf", "Hf", "Hf", "Hf", "B", "B", "B", "B", "B", "B", "B", "B", "B", "B", "B", "B", "Hf", "Hf", "Hf", "Hf", "Hf", "Hf", "B", "B", "B", "B", "B", "B", "B", "B", "B", "B", "B", "B", "Hf", "Hf", "Hf", "Hf", "Hf", "Hf", "B", "B", "B", "B", "B", "B", "B", "B", "B", "B", "B", "B", "Hf", "Hf", "Hf", "Hf", "Hf", "Hf", "B", "B", "B", "B", "B", "B", "B", "B", "B", "B", "B", "B"], "cartesian_positions_angstrom": [[-7.682, 5.449, -16.676], [-2.335, 1.659, -16.675], [-5.673, 8.289, -16.674], [-0.331, 4.496, -16.673], [-3.002, 6.391, -16.663], [-5.008, 3.555, -16.667], [2.012, 4.968, -15.776], [0.01, 2.139, -15.776], [-5.334, 5.93, -15.761], [-0.668, 6.852, -15.76], [-3.331, 8.767, -15.772], [-2.673, 4.017, -15.772], [-6.675, 6.874, -14.891], [0.673, 5.908, -14.89], [-2.0, 7.81, -14.892], [-4.002, 4.973, -14.895], [-4.678, 9.711, -14.899], [-1.328, 3.073, -14.897], [-0.995, 0.714, -14.011], [-6.342, 4.521, -13.981], [0.338, 8.264, -13.98], [1.012, 3.552, -13.974], [-4.32, 7.382, -13.963], [-1.685, 5.401, -13.962], [-6.687, 6.907, -12.488], [0.684, 5.876, -12.49], [-1.972, 7.83, -12.445], [-4.037, 4.954, -12.44], [-1.336, 2.99, -12.293], [-4.666, 9.793, -12.29], [-6.155, 6.782, -10.018], [0.143, 5.995, -10.019], [-2.03, 7.152, -10.028], [-3.98, 5.628, -10.025], [-1.802, 1.687, -10.01], [-4.209, 11.089, -10.008], [1.931, 2.738, -8.092], [0.08, 4.361, -8.094], [-2.017, 8.534, -8.012], [-3.996, 4.24, -8.013], [-1.922, 2.946, -7.961], [-4.093, 9.826, -7.961], [-2.007, 7.095, -6.02], [-6.02, 7.095, -6.02], [2.007, 7.095, -6.02], [-4.013, 5.676, -6.02], [-8.027, 5.676, -6.02], [0.0, 5.676, -6.02], [-4.013, 4.257, -4.013], [-4.013, 9.932, -4.013], [0.0, 4.257, -4.013], [-2.007, 8.514, -4.013], [-6.02, 8.514, -4.013], [-2.007, 2.838, -4.013], [-2.007, 7.095, -2.007], [-6.02, 7.095, -2.007], [2.007, 7.095, -2.007], [-4.013, 5.676, -2.007], [-8.027, 5.676, -2.007], [0.0, 5.676, -2.007], [-4.013, 4.257, 0.0], [-4.013, 9.932, 0.0], [0.0, 4.257, 0.0], [-2.007, 8.514, 0.0], [-6.02, 8.514, 0.0], [-2.007, 2.838, 0.0], [-2.007, 7.095, 2.007], [-6.02, 7.095, 2.007], [2.007, 7.095, 2.007], [-4.013, 5.676, 2.007], [-8.027, 5.676, 2.007], [0.0, 5.676, 2.007], [-4.013, 4.257, 4.013], [-4.013, 9.932, 4.013], [0.0, 4.257, 4.013], [-2.007, 8.514, 4.013], [-6.02, 8.514, 4.013], [-2.007, 2.838, 4.013], [-2.007, 7.095, 6.02], [-6.02, 7.095, 6.02], [2.007, 7.095, 6.02], [-4.013, 5.676, 6.02], [-8.027, 5.676, 6.02], [0.0, 5.676, 6.02], [-2.049, 2.929, 7.922], [-3.974, 9.842, 7.923], [2.005, 2.815, 8.032], [-0.0, 4.277, 8.031], [-4.06, 4.342, 8.14], [-1.962, 8.43, 8.139], [1.904, 6.978, 9.745], [-7.933, 5.796, 9.744], [-6.027, 7.27, 10.203], [0.002, 5.495, 10.201], [-4.093, 5.061, 10.6], [-1.928, 7.713, 10.601], [-4.705, 9.616, 11.136], [-1.319, 3.159, 11.136], [0.284, 8.288, 12.407], [-2.295, 10.162, 12.407], [3.008, 6.387, 12.445], [1.002, 3.55, 12.4], [-4.329, 7.272, 12.407], [-1.694, 5.504, 12.406], [0.662, 5.947, 13.331], [-6.685, 6.827, 13.331], [-4.014, 4.952, 13.392], [-2.01, 7.824, 13.392], [-1.359, 3.074, 13.336], [-4.665, 9.702, 13.336], [-2.692, 4.021, 14.223], [-0.67, 6.869, 14.229], [-3.331, 8.755, 14.223], [-5.353, 5.906, 14.23], [0.009, 2.126, 14.216], [1.994, 4.972, 14.216], [-0.34, 4.502, 15.11], [-5.684, 8.273, 15.109], [-3.011, 6.388, 15.128], [-1.005, 9.225, 15.145], [1.666, 7.332, 15.124], [-3.675, 11.118, 15.124], [-0.002, 2.131, 16.035], [2.005, 4.968, 16.035], [-2.67, 4.02, 16.044], [-0.67, 6.861, 16.051], [-5.354, 5.913, 16.051], [-3.353, 8.756, 16.044], [-1.338, 3.079, 16.945], [0.668, 5.916, 16.947], [-4.013, 4.968, 16.951], [-2.009, 7.807, 16.951], [-6.69, 6.86, 16.946], [-4.685, 9.696, 16.945], [0.336, 8.278, 17.843], [-1.671, 5.438, 17.839], [-2.345, 10.173, 17.843], [-4.351, 7.337, 17.839], [3.008, 6.387, 17.837], [1.002, 3.55, 17.832], [-1.338, 3.076, 18.746], [0.668, 5.913, 18.745], [-4.014, 4.97, 18.748], [-2.007, 7.807, 18.748], [-6.69, 6.862, 18.744], [-4.686, 9.699, 18.745], [-2.675, 4.024, 19.654], [-0.67, 6.859, 19.654], [-5.352, 5.915, 19.652], [-3.347, 8.751, 19.654], [-0.001, 2.131, 19.652], [2.005, 4.97, 19.651], [-1.004, 9.226, 20.565], [-3.009, 6.388, 20.563], [-3.682, 11.116, 20.562], [-5.686, 8.281, 20.562], [1.671, 7.333, 20.564], [-0.338, 4.493, 20.563], [-2.676, 4.022, 21.453], [-0.67, 6.86, 21.454], [-5.35, 5.918, 21.451], [-3.346, 8.754, 21.451], [-0.002, 2.13, 21.45], [2.002, 4.965, 21.451], [-4.01, 4.972, 22.36], [-2.007, 7.807, 22.356], [-6.688, 6.862, 22.355], [-4.686, 9.697, 22.354], [-1.341, 3.076, 22.356], [0.666, 5.91, 22.361]]}}, {"contact_face": "(0001)", "contact_strains_percent": [4.5, 2.4], "area_angstrom2": 91.1, "formula": "B80Ge100Hf50", "electron_barrier_eV": 0.3, "hole_barrier_eV": 0.35, "interface_energy_J_per_m2": 1.71, "rough_electron_barriers_at_the_semiconductors_upper_and_lower_faces_from_the_field_in_its_middle_eV": [0.35, 0.25], "depth_of_the_deepest_atom_whose_bonding_differs_from_the_bulks_angstrom": 3.8, "k_mesh": [6, 2, 1], "largest_force_eV_per_angstrom": 0.098, "relaxation_settled": true, "thickest_mixed_layer_angstrom": 0.0, "contact_atoms": 130, "contact_atoms_over_3.6_angstrom_from_the_semiconductors": 110, "structure_from_the_learned_potential": {"lattice_angstrom": [[0.0, 5.676, 0.0], [-16.053, 0.0, 0.0], [3.115, -0.394, 40.577]], "species": ["B", "B", "B", "B", "B", "B", "B", "B", "B", "B", "B", "B", "B", "B", "B", "B", "B", "B", "B", "B", "Hf", "Hf", "Hf", "Hf", "Hf", "Hf", "Hf", "Hf", "Hf", "Hf", "Ge", "Ge", "Ge", "Ge", "Ge", "Ge", "Ge", "Ge", "Ge", "Ge", "Ge", "Ge", "Ge", "Ge", "Ge", "Ge", "Ge", "Ge", "Ge", "Ge", "Ge", "Ge", "Ge", "Ge", "Ge", "Ge", "Ge", "Ge", "Ge", "Ge", "Ge", "Ge", "Ge", "Ge", "Ge", "Ge", "Ge", "Ge", "Ge", "Ge", "Ge", "Ge", "Ge", "Ge", "Ge", "Ge", "Ge", "Ge", "Ge", "Ge", "Ge", "Ge", "Ge", "Ge", "Ge", "Ge", "Ge", "Ge", "Ge", "Ge", "Ge", "Ge", "Ge", "Ge", "Ge", "Ge", "Ge", "Ge", "Ge", "Ge", "Ge", "Ge", "Ge", "Ge", "Ge", "Ge", "Ge", "Ge", "Ge", "Ge", "Ge", "Ge", "Ge", "Ge", "Ge", "Ge", "Ge", "Ge", "Ge", "Ge", "Ge", "Ge", "Ge", "Ge", "Ge", "Ge", "Ge", "Ge", "Ge", "Ge", "Hf", "Hf", "Hf", "Hf", "Hf", "Hf", "Hf", "Hf", "Hf", "Hf", "B", "B", "B", "B", "B", "B", "B", "B", "B", "B", "B", "B", "B", "B", "B", "B", "B", "B", "B", "B", "Hf", "Hf", "Hf", "Hf", "Hf", "Hf", "Hf", "Hf", "Hf", "Hf", "B", "B", "B", "B", "B", "B", "B", "B", "B", "B", "B", "B", "B", "B", "B", "B", "B", "B", "B", "B", "Hf", "Hf", "Hf", "Hf", "Hf", "Hf", "Hf", "Hf", "Hf", "Hf", "B", "B", "B", "B", "B", "B", "B", "B", "B", "B", "B", "B", "B", "B", "B", "B", "B", "B", "B", "B", "Hf", "Hf", "Hf", "Hf", "Hf", "Hf", "Hf", "Hf", "Hf", "Hf"], "cartesian_positions_angstrom": [[-15.247, 4.531, -16.003], [-8.812, 4.532, -16.007], [-8.832, 2.599, -16.0], [-5.608, 2.564, -15.994], [-2.402, 2.564, -15.992], [-15.228, 2.598, -15.996], [-12.028, 4.519, -15.99], [-0.798, 5.442, -15.988], [-7.21, 5.443, -15.991], [-0.798, 1.638, -15.986], [-7.208, 1.64, -15.99], [-10.43, 1.689, -15.986], [-13.628, 1.688, -15.985], [-10.424, 5.469, -15.98], [-13.635, 5.469, -15.979], [-4.004, 1.623, -15.959], [-2.407, 4.497, -15.96], [-5.601, 4.498, -15.962], [-4.005, 5.42, -15.956], [-12.029, 2.624, -15.954], [-7.231, 3.522, -14.439], [-0.778, 3.52, -14.437], [-10.371, 3.62, -14.36], [-13.686, 3.619, -14.359], [-4.007, 3.474, -14.343], [-8.825, 0.743, -14.333], [-15.232, 0.742, -14.33], [-12.028, 0.697, -14.315], [-2.381, 0.71, -14.279], [-5.625, 0.71, -14.278], [-7.859, 4.791, -12.279], [-0.159, 4.801, -12.281], [-10.633, 2.012, -12.24], [-13.431, 2.008, -12.239], [-12.031, 4.278, -12.196], [-5.876, 2.885, -12.186], [-2.147, 2.89, -12.186], [-4.007, 4.856, -12.118], [-0.039, 0.076, -10.067], [-7.986, 0.072, -10.068], [-6.024, 1.599, -10.059], [-2.002, 1.602, -10.058], [-10.115, 1.264, -10.001], [-13.96, 1.265, -9.999], [-4.012, 0.194, -9.958], [-12.037, 5.396, -9.962], [-10.014, 2.787, -8.056], [-14.062, 2.788, -8.055], [-8.03, 4.284, -8.066], [0.006, 4.285, -8.066], [-4.012, 4.315, -8.039], [-6.02, 2.903, -8.002], [-2.004, 2.905, -8.001], [-12.038, 4.126, -7.936], [-14.047, 1.419, -6.02], [-10.033, 1.419, -6.02], [-6.02, 1.419, -6.02], [-2.007, 1.419, -6.02], [-12.04, 0.0, -6.02], [-8.027, 0.0, -6.02], [-4.013, 0.0, -6.02], [0.0, 0.0, -6.02], [-12.04, 4.257, -4.013], [-8.027, 4.257, -4.013], [-4.013, 4.257, -4.013], [0.0, 4.257, -4.013], [-10.033, 2.838, -4.013], [-6.02, 2.838, -4.013], [-2.007, 2.838, -4.013], [-14.047, 2.838, -4.013], [-10.033, 1.419, -2.007], [-6.02, 1.419, -2.007], [-2.007, 1.419, -2.007], [-14.047, 1.419, -2.007], [-8.027, 0.0, -2.007], [-4.013, 0.0, -2.007], [0.0, 0.0, -2.007], [-12.04, 0.0, -2.007], [-8.027, 4.257, 0.0], [-4.013, 4.257, 0.0], [0.0, 4.257, 0.0], [-12.04, 4.257, 0.0], [-6.02, 2.838, 0.0], [-2.007, 2.838, 0.0], [-14.047, 2.838, 0.0], [-10.033, 2.838, 0.0], [-6.02, 1.419, 2.007], [-2.007, 1.419, 2.007], [-14.047, 1.419, 2.007], [-10.033, 1.419, 2.007], [-4.013, 0.0, 2.007], [0.0, 0.0, 2.007], [-12.04, 0.0, 2.007], [-8.027, 0.0, 2.007], [-4.013, 4.257, 4.013], [0.0, 4.257, 4.013], [-12.04, 4.257, 4.013], [-8.027, 4.257, 4.013], [-2.007, 2.838, 4.013], [-14.047, 2.838, 4.013], [-10.033, 2.838, 4.013], [-6.02, 2.838, 4.013], [-2.007, 1.419, 6.02], [-14.047, 1.419, 6.02], [-10.033, 1.419, 6.02], [-6.02, 1.419, 6.02], [0.0, 0.0, 6.02], [-12.04, 0.0, 6.02], [-8.027, 0.0, 6.02], [-4.013, 0.0, 6.02], [-12.434, 4.107, 7.816], [-0.192, 4.279, 8.045], [-3.948, 4.417, 8.088], [-2.133, 2.825, 8.072], [-5.784, 2.873, 8.037], [-7.774, 4.271, 8.074], [-9.112, 2.224, 8.217], [-12.359, 0.412, 9.332], [-14.418, 2.648, 8.183], [-10.769, 3.347, 9.444], [-13.876, 4.807, 10.747], [-12.574, 2.406, 10.688], [-10.365, 5.375, 10.642], [-4.045, 5.434, 10.387], [-2.477, 2.043, 10.428], [-5.442, 2.097, 10.396], [-0.405, 5.087, 10.407], [-8.109, 1.698, 10.468], [-15.694, 1.932, 10.516], [-7.59, 4.864, 10.5], [-10.537, 3.17, 12.632], [-4.073, 3.207, 12.562], [-13.79, 3.128, 12.826], [-5.734, 0.307, 12.583], [-2.433, 0.3, 12.612], [-12.163, 0.323, 12.685], [-0.889, 3.163, 12.641], [-15.318, 0.304, 12.765], [-7.298, 3.152, 12.623], [-8.923, 0.32, 12.731], [-4.097, 1.274, 14.223], [-12.12, 4.103, 14.328], [-2.5, 4.108, 14.265], [-0.905, 1.274, 14.31], [-10.534, 1.282, 14.304], [-5.692, 4.113, 14.242], [-15.365, 4.104, 14.358], [-12.12, 2.202, 14.359], [-13.736, 1.251, 14.365], [-2.504, 2.203, 14.272], [-4.098, 5.054, 14.255], [-8.919, 4.097, 14.291], [-5.689, 2.204, 14.253], [-10.534, 5.03, 14.332], [-7.292, 1.276, 14.28], [-13.734, 5.04, 14.392], [-8.918, 2.222, 14.301], [-15.372, 2.195, 14.381], [-0.902, 5.035, 14.328], [-7.297, 5.041, 14.292], [-8.908, 0.32, 16.014], [-7.298, 3.158, 15.999], [-12.121, 0.316, 16.05], [-10.514, 3.157, 16.032], [-15.358, 0.313, 16.056], [-13.736, 3.152, 16.059], [-2.513, 0.321, 16.002], [-0.916, 3.152, 16.034], [-5.696, 0.322, 15.988], [-4.105, 3.156, 15.987], [-7.304, 1.272, 17.719], [-5.702, 4.11, 17.715], [-10.513, 1.271, 17.74], [-8.907, 4.11, 17.729], [-13.734, 1.266, 17.754], [-12.123, 4.106, 17.751], [-0.902, 1.266, 17.742], [-15.346, 4.103, 17.752], [-4.104, 1.272, 17.719], [-2.506, 4.108, 17.728], [-7.304, 5.045, 17.721], [-5.703, 2.206, 17.717], [-10.513, 5.044, 17.743], [-8.907, 2.207, 17.73], [-13.734, 5.042, 17.757], [-12.123, 2.205, 17.753], [-0.903, 5.04, 17.744], [-15.347, 2.203, 17.754], [-4.104, 5.042, 17.72], [-2.506, 2.202, 17.731], [-8.909, 0.323, 19.448], [-7.306, 3.161, 19.442], [-12.124, 0.32, 19.46], [-10.515, 3.16, 19.454], [-15.345, 0.315, 19.462], [-13.735, 3.154, 19.463], [-2.503, 0.316, 19.45], [-0.9, 3.152, 19.457], [-5.705, 0.321, 19.44], [-4.104, 3.156, 19.443], [-7.308, 1.277, 21.162], [-5.703, 4.111, 21.162], [-10.516, 1.276, 21.168], [-8.911, 4.116, 21.165], [-13.734, 1.267, 21.175], [-12.125, 4.109, 21.172], [-0.893, 1.264, 21.173], [-15.341, 4.101, 21.176], [-4.099, 1.269, 21.165], [-2.496, 4.102, 21.169], [-7.308, 5.05, 21.164], [-5.704, 2.209, 21.164], [-10.516, 5.05, 21.17], [-8.911, 2.213, 21.165], [-13.733, 5.041, 21.174], [-12.124, 2.209, 21.174], [-0.893, 5.035, 21.172], [-15.341, 2.2, 21.176], [-4.1, 5.042, 21.164], [-2.497, 2.2, 21.169], [-8.913, 0.338, 22.884], [-7.313, 3.17, 22.88], [-12.125, 0.325, 22.884], [-10.514, 3.169, 22.883], [-15.344, 0.304, 22.892], [-13.737, 3.155, 22.885], [-2.492, 0.305, 22.889], [-0.892, 3.144, 22.893], [-5.706, 0.326, 22.879], [-4.096, 3.156, 22.88]]}, "structure_relaxed_in_r2scan": {"lattice_angstrom": [[0.0, 5.676, 0.0], [-16.053, 0.0, 0.0], [3.108, -0.374, 40.578]], "species": ["B", "B", "B", "B", "B", "B", "B", "B", "B", "B", "B", "B", "B", "B", "B", "B", "B", "B", "B", "B", "Hf", "Hf", "Hf", "Hf", "Hf", "Hf", "Hf", "Hf", "Hf", "Hf", "Ge", "Ge", "Ge", "Ge", "Ge", "Ge", "Ge", "Ge", "Ge", "Ge", "Ge", "Ge", "Ge", "Ge", "Ge", "Ge", "Ge", "Ge", "Ge", "Ge", "Ge", "Ge", "Ge", "Ge", "Ge", "Ge", "Ge", "Ge", "Ge", "Ge", "Ge", "Ge", "Ge", "Ge", "Ge", "Ge", "Ge", "Ge", "Ge", "Ge", "Ge", "Ge", "Ge", "Ge", "Ge", "Ge", "Ge", "Ge", "Ge", "Ge", "Ge", "Ge", "Ge", "Ge", "Ge", "Ge", "Ge", "Ge", "Ge", "Ge", "Ge", "Ge", "Ge", "Ge", "Ge", "Ge", "Ge", "Ge", "Ge", "Ge", "Ge", "Ge", "Ge", "Ge", "Ge", "Ge", "Ge", "Ge", "Ge", "Ge", "Ge", "Ge", "Ge", "Ge", "Ge", "Ge", "Ge", "Ge", "Ge", "Ge", "Ge", "Ge", "Ge", "Ge", "Ge", "Ge", "Ge", "Ge", "Ge", "Ge", "Hf", "Hf", "Hf", "Hf", "Hf", "Hf", "Hf", "Hf", "Hf", "Hf", "B", "B", "B", "B", "B", "B", "B", "B", "B", "B", "B", "B", "B", "B", "B", "B", "B", "B", "B", "B", "Hf", "Hf", "Hf", "Hf", "Hf", "Hf", "Hf", "Hf", "Hf", "Hf", "B", "B", "B", "B", "B", "B", "B", "B", "B", "B", "B", "B", "B", "B", "B", "B", "B", "B", "B", "B", "Hf", "Hf", "Hf", "Hf", "Hf", "Hf", "Hf", "Hf", "Hf", "Hf", "B", "B", "B", "B", "B", "B", "B", "B", "B", "B", "B", "B", "B", "B", "B", "B", "B", "B", "B", "B", "Hf", "Hf", "Hf", "Hf", "Hf", "Hf", "Hf", "Hf", "Hf", "Hf"], "cartesian_positions_angstrom": [[-15.246, 4.519, -16.007], [-8.818, 4.52, -16.006], [-8.834, 2.59, -16.002], [-5.607, 2.545, -15.991], [-2.407, 2.545, -15.99], [-15.23, 2.591, -16.001], [-12.031, 4.513, -15.983], [-0.802, 5.425, -15.994], [-7.211, 5.425, -15.996], [-0.801, 1.619, -15.988], [-7.212, 1.621, -15.99], [-10.434, 1.679, -15.991], [-13.629, 1.678, -15.99], [-10.427, 5.463, -15.979], [-13.635, 5.463, -15.978], [-4.008, 1.603, -15.961], [-2.411, 4.473, -15.965], [-5.604, 4.474, -15.966], [-4.008, 5.405, -15.963], [-12.031, 2.624, -15.97], [-7.24, 3.502, -14.427], [-0.774, 3.503, -14.428], [-10.375, 3.597, -14.351], [-13.688, 3.596, -14.353], [-4.008, 3.464, -14.334], [-8.827, 0.727, -14.336], [-15.237, 0.724, -14.339], [-12.031, 0.708, -14.316], [-2.38, 0.693, -14.277], [-5.634, 0.696, -14.276], [-7.915, 4.74, -12.268], [-0.116, 4.75, -12.268], [-10.696, 2.033, -12.198], [-13.374, 2.031, -12.2], [-12.035, 4.336, -12.168], [-5.894, 2.887, -12.168], [-2.126, 2.892, -12.168], [-4.01, 4.743, -12.051], [-0.034, 0.061, -10.056], [-7.99, 0.058, -10.057], [-6.025, 1.577, -10.061], [-1.998, 1.58, -10.061], [-10.104, 1.281, -9.974], [-13.972, 1.281, -9.976], [-4.011, 0.179, -9.938], [-12.038, 5.447, -9.934], [-10.013, 2.802, -8.038], [-14.065, 2.801, -8.039], [-8.025, 4.281, -8.05], [0.001, 4.281, -8.051], [-4.012, 4.302, -8.026], [-6.021, 2.892, -8.004], [-2.004, 2.893, -8.003], [-12.039, 4.138, -7.932], [-14.047, 1.419, -6.02], [-10.033, 1.419, -6.02], [-6.02, 1.419, -6.02], [-2.007, 1.419, -6.02], [-12.04, 0.0, -6.02], [-8.027, 0.0, -6.02], [-4.013, 0.0, -6.02], [0.0, 0.0, -6.02], [-12.04, 4.257, -4.013], [-8.027, 4.257, -4.013], [-4.013, 4.257, -4.013], [0.0, 4.257, -4.013], [-10.033, 2.838, -4.013], [-6.02, 2.838, -4.013], [-2.007, 2.838, -4.013], [-14.047, 2.838, -4.013], [-10.033, 1.419, -2.007], [-6.02, 1.419, -2.007], [-2.007, 1.419, -2.007], [-14.047, 1.419, -2.007], [-8.027, 0.0, -2.007], [-4.013, 0.0, -2.007], [0.0, 0.0, -2.007], [-12.04, 0.0, -2.007], [-8.027, 4.257, 0.0], [-4.013, 4.257, 0.0], [0.0, 4.257, 0.0], [-12.04, 4.257, 0.0], [-6.02, 2.838, 0.0], [-2.007, 2.838, 0.0], [-14.047, 2.838, 0.0], [-10.033, 2.838, 0.0], [-6.02, 1.419, 2.007], [-2.007, 1.419, 2.007], [-14.047, 1.419, 2.007], [-10.033, 1.419, 2.007], [-4.013, 0.0, 2.007], [0.0, 0.0, 2.007], [-12.04, 0.0, 2.007], [-8.027, 0.0, 2.007], [-4.013, 4.257, 4.013], [0.0, 4.257, 4.013], [-12.04, 4.257, 4.013], [-8.027, 4.257, 4.013], [-2.007, 2.838, 4.013], [-14.047, 2.838, 4.013], [-10.033, 2.838, 4.013], [-6.02, 2.838, 4.013], [-2.007, 1.419, 6.02], [-14.047, 1.419, 6.02], [-10.033, 1.419, 6.02], [-6.02, 1.419, 6.02], [0.0, 0.0, 6.02], [-12.04, 0.0, 6.02], [-8.027, 0.0, 6.02], [-4.013, 0.0, 6.02], [-12.441, 3.996, 7.691], [-0.122, 4.214, 8.03], [-3.931, 4.411, 8.066], [-2.114, 2.83, 8.048], [-5.771, 2.88, 8.0], [-7.758, 4.269, 8.048], [-9.181, 2.302, 8.214], [-12.525, 0.45, 9.167], [-14.391, 2.522, 8.211], [-10.831, 3.455, 9.409], [-13.834, 4.823, 10.75], [-12.591, 2.429, 10.669], [-10.384, 5.475, 10.585], [-4.036, 5.44, 10.358], [-2.573, 2.067, 10.399], [-5.423, 2.118, 10.361], [-0.342, 4.928, 10.412], [-8.112, 1.723, 10.415], [-15.896, 1.856, 10.473], [-7.608, 4.848, 10.467], [-10.535, 3.212, 12.626], [-4.083, 3.193, 12.568], [-13.791, 3.14, 12.821], [-5.738, 0.319, 12.564], [-2.46, 0.323, 12.606], [-12.173, 0.342, 12.706], [-0.911, 3.161, 12.638], [-15.338, 0.329, 12.764], [-7.296, 3.16, 12.595], [-8.936, 0.348, 12.704], [-4.11, 1.28, 14.257], [-12.128, 4.12, 14.342], [-2.514, 4.121, 14.279], [-0.918, 1.284, 14.337], [-10.535, 1.302, 14.312], [-5.704, 4.12, 14.259], [-15.375, 4.118, 14.37], [-12.127, 2.224, 14.369], [-13.745, 1.271, 14.376], [-2.518, 2.219, 14.299], [-4.11, 5.064, 14.275], [-8.922, 4.116, 14.303], [-5.7, 2.218, 14.278], [-10.534, 5.059, 14.342], [-7.306, 1.289, 14.288], [-13.744, 5.053, 14.401], [-8.92, 2.24, 14.315], [-15.382, 2.214, 14.392], [-0.915, 5.059, 14.339], [-7.31, 5.058, 14.295], [-8.914, 0.333, 16.031], [-7.309, 3.169, 16.015], [-12.13, 0.33, 16.066], [-10.519, 3.169, 16.048], [-15.367, 0.322, 16.073], [-13.746, 3.166, 16.081], [-2.521, 0.328, 16.028], [-0.922, 3.161, 16.051], [-5.707, 0.332, 16.009], [-4.117, 3.164, 16.005], [-7.311, 1.284, 17.733], [-5.713, 4.119, 17.73], [-10.522, 1.284, 17.749], [-8.915, 4.121, 17.74], [-13.744, 1.274, 17.764], [-12.132, 4.115, 17.759], [-0.914, 1.278, 17.753], [-15.355, 4.111, 17.762], [-4.115, 1.28, 17.734], [-2.517, 4.117, 17.742], [-7.312, 5.055, 17.733], [-5.712, 2.213, 17.731], [-10.52, 5.057, 17.755], [-8.914, 2.22, 17.744], [-13.743, 5.049, 17.769], [-12.131, 2.216, 17.765], [-0.914, 5.051, 17.754], [-15.358, 2.214, 17.767], [-4.115, 5.05, 17.735], [-2.516, 2.211, 17.744], [-8.916, 0.332, 19.451], [-7.314, 3.17, 19.447], [-12.131, 0.328, 19.461], [-10.523, 3.169, 19.459], [-15.356, 0.322, 19.465], [-13.743, 3.163, 19.466], [-2.511, 0.323, 19.454], [-0.908, 3.158, 19.462], [-5.713, 0.328, 19.446], [-4.114, 3.164, 19.449], [-7.317, 1.285, 21.162], [-5.712, 4.116, 21.161], [-10.526, 1.284, 21.165], [-8.921, 4.122, 21.163], [-13.744, 1.272, 21.171], [-12.135, 4.115, 21.166], [-0.903, 1.269, 21.172], [-15.35, 4.105, 21.171], [-4.109, 1.273, 21.164], [-2.506, 4.107, 21.168], [-7.317, 5.059, 21.163], [-5.715, 2.218, 21.159], [-10.525, 5.059, 21.168], [-8.92, 2.222, 21.164], [-13.742, 5.05, 21.171], [-12.132, 2.219, 21.165], [-0.903, 5.042, 21.171], [-15.35, 2.208, 21.17], [-4.11, 5.048, 21.164], [-2.507, 2.208, 21.166], [-8.922, 0.348, 22.885], [-7.319, 3.176, 22.877], [-12.132, 0.332, 22.878], [-10.525, 3.177, 22.88], [-15.353, 0.309, 22.892], [-13.744, 3.158, 22.876], [-2.501, 0.309, 22.888], [-0.901, 3.148, 22.891], [-5.715, 0.332, 22.875], [-4.108, 3.159, 22.874]]}}, {"contact_face": "(0001)", "contact_strains_percent": [1.8, -4.5], "area_angstrom2": 91.1, "formula": "B88Ge124Hf55", "electron_barrier_eV": 0.37, "hole_barrier_eV": 0.28, "interface_energy_J_per_m2": 1.92, "k_mesh": [4, 2, 1], "largest_force_eV_per_angstrom": 0.256, "relaxation_settled": true, "thickest_mixed_layer_angstrom": 0.0, "contact_atoms": 143, "contact_atoms_over_3.6_angstrom_from_the_semiconductors": 121, "structure_from_the_learned_potential": {"lattice_angstrom": [[8.027, 0.0, 0.0], [0.0, 11.351, 0.0], [-0.332, 3.698, 46.946]], "species": ["B", "B", "B", "B", "B", "B", "B", "B", "B", "B", "B", "B", "B", "B", "B", "B", "B", "B", "B", "B", "B", "B", "Hf", "Hf", "Hf", "Hf", "Hf", "Hf", "Hf", "Hf", "Hf", "Hf", "Hf", "Ge", "Ge", "Ge", "Ge", "Ge", "Ge", "Ge", "Ge", "Ge", "Ge", "Ge", "Ge", "Ge", "Ge", "Ge", "Ge", "Ge", "Ge", "Ge", "Ge", "Ge", "Ge", "Ge", "Ge", "Ge", "Ge", "Ge", "Ge", "Ge", "Ge", "Ge", "Ge", "Ge", "Ge", "Ge", "Ge", "Ge", "Ge", "Ge", "Ge", "Ge", "Ge", "Ge", "Ge", "Ge", "Ge", "Ge", "Ge", "Ge", "Ge", "Ge", "Ge", "Ge", "Ge", "Ge", "Ge", "Ge", "Ge", "Ge", "Ge", "Ge", "Ge", "Ge", "Ge", "Ge", "Ge", "Ge", "Ge", "Ge", "Ge", "Ge", "Ge", "Ge", "Ge", "Ge", "Ge", "Ge", "Ge", "Ge", "Ge", "Ge", "Ge", "Ge", "Ge", "Ge", "Ge", "Ge", "Ge", "Ge", "Ge", "Ge", "Ge", "Ge", "Ge", "Ge", "Ge", "Ge", "Ge", "Ge", "Ge", "Ge", "Ge", "Ge", "Ge", "Ge", "Ge", "Ge", "Ge", "Ge", "Ge", "Ge", "Ge", "Ge", "Ge", "Ge", "Ge", "Ge", "Ge", "Ge", "Ge", "Ge", "Ge", "Ge", "Ge", "Hf", "Hf", "Hf", "Hf", "Hf", "Hf", "Hf", "Hf", "Hf", "Hf", "Hf", "B", "B", "B", "B", "B", "B", "B", "B", "B", "B", "B", "B", "B", "B", "B", "B", "B", "B", "B", "B", "B", "B", "Hf", "Hf", "Hf", "Hf", "Hf", "Hf", "Hf", "Hf", "Hf", "Hf", "Hf", "B", "B", "B", "B", "B", "B", "B", "B", "B", "B", "B", "B", "B", "B", "B", "B", "B", "B", "B", "B", "B", "B", "Hf", "Hf", "Hf", "Hf", "Hf", "Hf", "Hf", "Hf", "Hf", "Hf", "Hf", "B", "B", "B", "B", "B", "B", "B", "B", "B", "B", "B", "B", "B", "B", "B", "B", "B", "B", "B", "B", "B", "B", "Hf", "Hf", "Hf", "Hf", "Hf", "Hf", "Hf", "Hf", "Hf", "Hf", "Hf"], "cartesian_positions_angstrom": [[4.16, 6.771, -18.292], [3.649, 8.495, -18.268], [5.863, 6.431, -18.268], [7.08, 7.824, -18.258], [1.237, 5.733, -18.25], [6.364, 4.718, -18.249], [1.95, 8.845, -18.248], [4.876, 9.895, -18.242], [0.741, 7.467, -18.245], [1.46, 10.551, -18.229], [5.121, 3.32, -18.224], [2.937, 5.376, -18.234], [6.582, 9.536, -18.233], [0.512, 2.66, -18.219], [0.027, 4.366, -18.227], [7.79, 10.902, -18.22], [7.294, 1.255, -18.214], [2.701, 0.598, -18.204], [5.6, 1.608, -18.2], [4.388, 0.245, -18.2], [3.426, 3.678, -18.202], [2.212, 2.306, -18.196], [2.465, 7.092, -16.627], [5.34, 8.139, -16.631], [4.694, 5.089, -16.578], [0.979, 0.927, -16.563], [6.822, 2.989, -16.543], [3.157, 10.189, -16.541], [7.587, 6.126, -16.54], [0.247, 9.195, -16.468], [6.076, 11.207, -16.437], [1.705, 4.036, -16.437], [3.922, 1.994, -16.411], [7.376, 4.519, -14.404], [4.368, 6.937, -14.403], [2.187, 8.434, -14.375], [6.755, 8.068, -14.387], [3.464, 4.543, -14.272], [8.036, 11.157, -14.258], [4.083, 11.279, -14.228], [6.044, 1.602, -14.222], [1.375, 5.981, -14.217], [2.079, 1.611, -14.196], [6.24, 8.706, -12.07], [7.826, 4.011, -12.05], [4.214, 10.148, -12.017], [2.147, 8.848, -11.997], [0.12, 10.204, -11.96], [3.885, 3.987, -11.962], [1.859, 2.655, -11.957], [5.881, 2.57, -11.943], [2.012, 7.109, -10.214], [8.016, 5.66, -10.197], [6.042, 7.115, -10.173], [4.018, 5.683, -10.173], [4.032, 11.358, -9.911], [2.0, 1.378, -9.907], [8.025, 0.046, -9.874], [6.004, 1.379, -9.854], [1.999, 8.432, -8.086], [0.017, 4.325, -8.08], [6.014, 8.455, -8.068], [4.017, 4.334, -8.073], [2.022, 2.894, -8.002], [3.999, 9.864, -7.996], [8.026, 9.865, -7.992], [6.026, 2.918, -7.982], [6.02, 7.095, -6.02], [6.02, 1.419, -6.02], [2.007, 7.095, -6.02], [2.007, 1.419, -6.02], [0.0, 0.0, -6.02], [0.0, 5.676, -6.02], [4.013, 0.0, -6.02], [4.013, 5.676, -6.02], [0.0, 9.932, -4.013], [0.0, 4.257, -4.013], [4.013, 9.932, -4.013], [4.013, 4.257, -4.013], [2.007, 2.838, -4.013], [2.007, 8.514, -4.013], [6.02, 2.838, -4.013], [6.02, 8.514, -4.013], [2.007, 1.419, -2.007], [2.007, 7.095, -2.007], [6.02, 1.419, -2.007], [6.02, 7.095, -2.007], [4.013, 5.676, -2.007], [4.013, 0.0, -2.007], [0.0, 5.676, -2.007], [0.0, 0.0, -2.007], [4.013, 4.257, 0.0], [4.013, 9.932, 0.0], [0.0, 4.257, 0.0], [0.0, 9.932, 0.0], [6.02, 8.514, 0.0], [6.02, 2.838, 0.0], [2.007, 8.514, 0.0], [2.007, 2.838, 0.0], [6.02, 7.095, 2.007], [6.02, 1.419, 2.007], [2.007, 7.095, 2.007], [2.007, 1.419, 2.007], [0.0, 0.0, 2.007], [0.0, 5.676, 2.007], [4.013, 0.0, 2.007], [4.013, 5.676, 2.007], [0.0, 9.932, 4.013], [0.0, 4.257, 4.013], [4.013, 9.932, 4.013], [4.013, 4.257, 4.013], [2.007, 2.838, 4.013], [2.007, 8.514, 4.013], [6.02, 2.838, 4.013], [6.02, 8.514, 4.013], [2.007, 1.419, 6.02], [2.007, 7.095, 6.02], [6.02, 1.419, 6.02], [6.02, 7.095, 6.02], [4.013, 5.676, 6.02], [4.013, 0.0, 6.02], [0.0, 5.676, 6.02], [0.0, 0.0, 6.02], [8.021, 9.853, 7.984], [6.02, 2.906, 7.992], [2.021, 2.906, 7.996], [3.999, 9.876, 8.002], [0.005, 4.315, 8.068], [2.003, 8.437, 8.072], [6.004, 8.446, 8.08], [4.021, 4.338, 8.085], [0.016, 0.042, 9.854], [6.021, 1.374, 9.877], [4.02, 0.04, 9.907], [1.989, 1.411, 9.914], [8.004, 5.654, 10.172], [2.0, 7.087, 10.17], [6.031, 7.11, 10.195], [4.008, 5.664, 10.209], [0.14, 10.202, 11.944], [4.161, 10.112, 11.958], [2.132, 8.782, 11.959], [5.894, 2.57, 11.962], [3.869, 3.925, 11.991], [1.805, 2.619, 12.022], [6.222, 8.758, 12.051], [7.805, 4.062, 12.069], [3.948, 11.151, 14.198], [4.658, 6.788, 14.22], [8.005, 11.177, 14.217], [1.945, 1.484, 14.23], [6.008, 1.608, 14.256], [2.56, 8.224, 14.27], [3.852, 4.34, 14.37], [7.294, 4.72, 14.382], [1.662, 5.831, 14.407], [6.692, 8.244, 14.405], [2.099, 10.784, 16.416], [4.319, 8.74, 16.438], [7.972, 1.567, 16.439], [5.773, 3.579, 16.468], [6.458, 6.648, 16.545], [2.864, 2.586, 16.54], [7.225, 9.788, 16.542], [5.039, 0.496, 16.565], [1.326, 7.685, 16.578], [3.554, 5.682, 16.628], [0.678, 4.633, 16.634], [2.596, 9.094, 18.203], [3.809, 10.466, 18.198], [1.632, 1.177, 18.201], [0.42, 11.164, 18.202], [3.32, 0.824, 18.206], [6.753, 0.167, 18.214], [6.258, 1.871, 18.221], [5.995, 8.406, 18.227], [5.51, 10.113, 18.22], [0.9, 9.453, 18.224], [3.085, 7.398, 18.235], [7.465, 3.236, 18.234], [4.56, 2.223, 18.229], [5.28, 5.306, 18.247], [1.145, 2.878, 18.242], [4.07, 3.928, 18.249], [4.784, 7.039, 18.252], [7.684, 8.055, 18.248], [6.967, 4.949, 18.259], [0.159, 6.343, 18.268], [2.37, 4.277, 18.268], [1.861, 6.003, 18.293], [3.576, 5.657, 19.99], [0.651, 4.615, 19.989], [5.765, 3.584, 19.983], [4.296, 8.758, 19.971], [1.381, 7.73, 19.981], [6.485, 6.69, 19.986], [5.033, 0.493, 19.958], [2.114, 10.816, 19.959], [7.219, 9.788, 19.965], [2.847, 2.548, 19.972], [7.955, 1.52, 19.968], [4.059, 3.928, 21.728], [1.142, 2.896, 21.725], [6.249, 1.863, 21.722], [4.787, 7.03, 21.729], [1.869, 5.995, 21.729], [6.977, 4.962, 21.731], [5.519, 10.124, 21.719], [2.599, 9.093, 21.723], [7.706, 8.061, 21.725], [3.331, 0.833, 21.72], [0.411, 11.154, 21.719], [2.362, 4.28, 21.728], [7.469, 3.247, 21.727], [4.55, 2.215, 21.722], [3.089, 7.381, 21.728], [0.171, 6.347, 21.728], [5.279, 5.313, 21.73], [3.82, 10.476, 21.719], [0.9, 9.444, 21.722], [6.008, 8.414, 21.724], [1.632, 1.184, 21.721], [6.738, 0.154, 21.719], [3.574, 5.656, 23.477], [0.655, 4.624, 23.476], [5.763, 3.592, 23.476], [4.304, 8.752, 23.472], [1.384, 7.719, 23.476], [6.493, 6.688, 23.475], [5.033, 0.496, 23.472], [2.115, 10.816, 23.471], [7.222, 9.784, 23.473], [2.844, 2.56, 23.474], [7.952, 1.529, 23.472], [4.059, 3.934, 25.226], [1.141, 2.904, 25.225], [6.248, 1.871, 25.22], [4.792, 7.025, 25.226], [1.871, 5.994, 25.228], [6.98, 4.964, 25.228], [5.52, 10.123, 25.219], [2.602, 9.089, 25.22], [7.709, 8.056, 25.224], [3.329, 0.838, 25.219], [0.411, 11.157, 25.217], [2.36, 4.285, 25.227], [7.469, 3.255, 25.225], [4.549, 2.222, 25.222], [3.092, 7.376, 25.224], [0.172, 6.345, 25.228], [5.28, 5.316, 25.228], [3.822, 10.475, 25.218], [0.904, 9.44, 25.218], [6.012, 8.409, 25.222], [1.632, 1.191, 25.22], [6.74, 0.157, 25.217], [3.574, 5.656, 26.989], [0.655, 4.627, 26.993], [5.76, 3.6, 26.981], [4.307, 8.742, 26.969], [1.392, 7.714, 26.978], [6.496, 6.684, 26.986], [5.037, 0.505, 26.962], [2.112, 10.815, 26.96], [7.23, 9.782, 26.964], [2.841, 2.572, 26.978], [7.949, 1.536, 26.967]]}, "structure_relaxed_in_r2scan": {"lattice_angstrom": [[8.027, 0.0, 0.0], [0.0, 11.351, 0.0], [0.411, 3.104, 46.994]], "species": ["B", "B", "B", "B", "B", "B", "B", "B", "B", "B", "B", "B", "B", "B", "B", "B", "B", "B", "B", "B", "B", "B", "Hf", "Hf", "Hf", "Hf", "Hf", "Hf", "Hf", "Hf", "Hf", "Hf", "Hf", "Ge", "Ge", "Ge", "Ge", "Ge", "Ge", "Ge", "Ge", "Ge", "Ge", "Ge", "Ge", "Ge", "Ge", "Ge", "Ge", "Ge", "Ge", "Ge", "Ge", "Ge", "Ge", "Ge", "Ge", "Ge", "Ge", "Ge", "Ge", "Ge", "Ge", "Ge", "Ge", "Ge", "Ge", "Ge", "Ge", "Ge", "Ge", "Ge", "Ge", "Ge", "Ge", "Ge", "Ge", "Ge", "Ge", "Ge", "Ge", "Ge", "Ge", "Ge", "Ge", "Ge", "Ge", "Ge", "Ge", "Ge", "Ge", "Ge", "Ge", "Ge", "Ge", "Ge", "Ge", "Ge", "Ge", "Ge", "Ge", "Ge", "Ge", "Ge", "Ge", "Ge", "Ge", "Ge", "Ge", "Ge", "Ge", "Ge", "Ge", "Ge", "Ge", "Ge", "Ge", "Ge", "Ge", "Ge", "Ge", "Ge", "Ge", "Ge", "Ge", "Ge", "Ge", "Ge", "Ge", "Ge", "Ge", "Ge", "Ge", "Ge", "Ge", "Ge", "Ge", "Ge", "Ge", "Ge", "Ge", "Ge", "Ge", "Ge", "Ge", "Ge", "Ge", "Ge", "Ge", "Ge", "Ge", "Ge", "Ge", "Ge", "Ge", "Ge", "Ge", "Hf", "Hf", "Hf", "Hf", "Hf", "Hf", "Hf", "Hf", "Hf", "Hf", "Hf", "B", "B", "B", "B", "B", "B", "B", "B", "B", "B", "B", "B", "B", "B", "B", "B", "B", "B", "B", "B", "B", "B", "Hf", "Hf", "Hf", "Hf", "Hf", "Hf", "Hf", "Hf", "Hf", "Hf", "Hf", "B", "B", "B", "B", "B", "B", "B", "B", "B", "B", "B", "B", "B", "B", "B", "B", "B", "B", "B", "B", "B", "B", "Hf", "Hf", "Hf", "Hf", "Hf", "Hf", "Hf", "Hf", "Hf", "Hf", "Hf", "B", "B", "B", "B", "B", "B", "B", "B", "B", "B", "B", "B", "B", "B", "B", "B", "B", "B", "B", "B", "B", "B", "Hf", "Hf", "Hf", "Hf", "Hf", "Hf", "Hf", "Hf", "Hf", "Hf", "Hf"], "cartesian_positions_angstrom": [[3.708, 7.115, -18.296], [3.211, 8.834, -18.238], [5.408, 6.76, -18.257], [6.61, 8.131, -18.231], [0.771, 6.061, -18.258], [5.897, 5.035, -18.24], [1.498, 9.173, -18.239], [4.421, 10.205, -18.205], [0.279, 7.78, -18.241], [1.012, 10.883, -18.203], [4.674, 3.643, -18.237], [2.471, 5.707, -18.299], [6.124, 9.849, -18.208], [0.046, 2.969, -18.21], [-0.434, 4.685, -18.232], [7.345, 11.231, -18.212], [6.852, 1.59, -18.208], [2.236, 0.9, -18.194], [5.157, 1.93, -18.205], [3.935, 0.558, -18.191], [2.968, 3.986, -18.25], [1.751, 2.608, -18.212], [2.036, 7.428, -16.647], [4.909, 8.459, -16.508], [4.148, 5.406, -16.654], [0.523, 1.269, -16.483], [6.373, 3.354, -16.459], [2.704, 10.512, -16.448], [7.098, 6.398, -16.499], [-0.209, 9.477, -16.482], [5.657, 11.553, -16.47], [1.281, 4.358, -16.535], [3.455, 2.29, -16.462], [7.495, 4.754, -14.326], [4.248, 6.884, -14.333], [1.488, 8.603, -14.37], [6.752, 7.972, -14.297], [4.276, 4.104, -14.393], [8.016, 11.102, -14.225], [4.095, 11.196, -14.186], [5.971, 1.751, -14.215], [1.877, 5.889, -14.361], [2.076, 1.47, -14.193], [6.203, 8.68, -12.021], [7.912, 4.057, -12.027], [4.16, 10.054, -12.007], [2.022, 8.853, -11.99], [0.031, 10.257, -11.857], [3.99, 3.932, -11.989], [1.913, 2.647, -12.006], [5.996, 2.57, -11.857], [2.013, 7.103, -10.203], [8.047, 5.639, -10.137], [6.066, 7.083, -10.143], [4.029, 5.678, -10.218], [4.028, 11.328, -9.93], [2.034, 1.407, -9.92], [8.048, 0.082, -9.786], [6.014, 1.349, -9.808], [2.011, 8.431, -8.079], [0.026, 4.292, -8.054], [6.016, 8.456, -8.063], [4.017, 4.355, -8.083], [2.049, 2.894, -7.999], [4.001, 9.865, -7.994], [8.039, 9.847, -7.969], [6.01, 2.923, -7.976], [6.02, 7.095, -6.02], [6.02, 1.419, -6.02], [2.007, 7.095, -6.02], [2.007, 1.419, -6.02], [0.0, 0.0, -6.02], [0.0, 5.676, -6.02], [4.013, 0.0, -6.02], [4.013, 5.676, -6.02], [0.0, 9.932, -4.013], [0.0, 4.257, -4.013], [4.013, 9.932, -4.013], [4.013, 4.257, -4.013], [2.007, 2.838, -4.013], [2.007, 8.514, -4.013], [6.02, 2.838, -4.013], [6.02, 8.514, -4.013], [2.007, 1.419, -2.007], [2.007, 7.095, -2.007], [6.02, 1.419, -2.007], [6.02, 7.095, -2.007], [4.013, 5.676, -2.007], [4.013, 0.0, -2.007], [0.0, 5.676, -2.007], [0.0, 0.0, -2.007], [4.013, 4.257, 0.0], [4.013, 9.932, 0.0], [0.0, 4.257, 0.0], [0.0, 9.932, 0.0], [6.02, 8.514, 0.0], [6.02, 2.838, 0.0], [2.007, 8.514, 0.0], [2.007, 2.838, 0.0], [6.02, 7.095, 2.007], [6.02, 1.419, 2.007], [2.007, 7.095, 2.007], [2.007, 1.419, 2.007], [0.0, 0.0, 2.007], [0.0, 5.676, 2.007], [4.013, 0.0, 2.007], [4.013, 5.676, 2.007], [0.0, 9.932, 4.013], [0.0, 4.257, 4.013], [4.013, 9.932, 4.013], [4.013, 4.257, 4.013], [2.007, 2.838, 4.013], [2.007, 8.514, 4.013], [6.02, 2.838, 4.013], [6.02, 8.514, 4.013], [2.007, 1.419, 6.02], [2.007, 7.095, 6.02], [6.02, 1.419, 6.02], [6.02, 7.095, 6.02], [4.013, 5.676, 6.02], [4.013, 0.0, 6.02], [0.0, 5.676, 6.02], [0.0, 0.0, 6.02], [8.036, 9.843, 7.975], [6.02, 2.919, 7.975], [2.021, 2.899, 7.994], [3.975, 9.875, 7.995], [0.012, 4.312, 8.059], [2.004, 8.417, 8.081], [5.994, 8.473, 8.057], [4.013, 4.328, 8.075], [0.02, 0.044, 9.824], [6.022, 1.335, 9.797], [4.001, 0.033, 9.896], [1.989, 1.439, 9.931], [7.988, 5.67, 10.145], [2.007, 7.066, 10.198], [6.008, 7.11, 10.133], [4.019, 5.641, 10.204], [0.052, 10.169, 11.881], [4.139, 10.134, 11.96], [2.084, 8.833, 11.937], [5.962, 2.507, 11.874], [3.962, 3.902, 12.001], [1.824, 2.7, 12.014], [6.146, 8.699, 12.013], [7.812, 4.088, 12.035], [3.916, 11.256, 14.169], [4.217, 6.841, 14.354], [8.064, 11.0, 14.224], [1.898, 1.53, 14.182], [6.05, 1.652, 14.238], [2.064, 8.582, 14.347], [4.445, 4.149, 14.377], [7.231, 4.811, 14.306], [1.73, 5.885, 14.327], [6.552, 8.04, 14.325], [2.397, 10.531, 16.422], [4.578, 8.48, 16.503], [8.239, 1.273, 16.454], [6.08, 3.34, 16.484], [6.766, 6.418, 16.499], [3.151, 2.322, 16.464], [7.508, 9.479, 16.478], [5.342, 0.212, 16.497], [1.69, 7.417, 16.639], [3.824, 5.391, 16.643], [0.956, 4.372, 16.521], [2.887, 8.838, 18.237], [4.102, 10.214, 18.2], [1.923, 0.913, 18.186], [0.705, 10.896, 18.198], [3.62, 0.572, 18.191], [7.036, -0.114, 18.203], [6.543, 1.595, 18.213], [6.287, 8.137, 18.224], [5.808, 9.853, 18.204], [1.184, 9.184, 18.224], [3.381, 7.12, 18.28], [7.763, 2.974, 18.21], [4.848, 1.943, 18.204], [5.576, 5.042, 18.241], [1.437, 2.618, 18.206], [4.362, 3.654, 18.239], [5.08, 6.764, 18.253], [7.982, 7.788, 18.238], [7.274, 4.693, 18.232], [0.445, 6.065, 18.252], [2.648, 3.993, 18.24], [2.149, 5.714, 18.29], [3.867, 5.377, 20.002], [0.941, 4.344, 19.991], [6.057, 3.314, 19.98], [4.594, 8.489, 19.989], [1.669, 7.454, 19.999], [6.779, 6.416, 19.996], [5.324, 0.225, 19.968], [2.404, 10.548, 19.972], [7.51, 9.518, 19.973], [3.135, 2.284, 19.974], [8.247, 1.255, 19.966], [4.349, 3.658, 21.741], [1.431, 2.626, 21.737], [6.538, 1.597, 21.732], [5.077, 6.758, 21.743], [2.159, 5.725, 21.743], [7.268, 4.691, 21.738], [5.808, 9.858, 21.733], [2.888, 8.825, 21.738], [7.995, 7.792, 21.742], [3.619, 0.567, 21.729], [0.7, 10.889, 21.729], [2.648, 4.007, 21.74], [7.757, 2.974, 21.735], [4.838, 1.944, 21.73], [3.377, 7.107, 21.743], [0.459, 6.073, 21.744], [5.568, 5.039, 21.743], [4.108, 10.206, 21.734], [1.188, 9.174, 21.737], [6.296, 8.14, 21.734], [1.919, 0.915, 21.728], [7.026, -0.115, 21.732], [3.863, 5.381, 23.5], [0.943, 4.349, 23.5], [6.052, 3.318, 23.497], [4.594, 8.482, 23.493], [1.672, 7.446, 23.496], [6.781, 6.415, 23.5], [5.323, 0.228, 23.489], [2.403, 10.547, 23.489], [7.512, 9.514, 23.49], [3.133, 2.288, 23.495], [8.241, 1.258, 23.493], [4.348, 3.662, 25.261], [1.429, 2.632, 25.26], [6.537, 1.602, 25.255], [5.078, 6.754, 25.25], [2.159, 5.722, 25.255], [7.267, 4.691, 25.258], [5.807, 9.856, 25.245], [2.889, 8.821, 25.245], [7.996, 7.788, 25.253], [3.618, 0.57, 25.25], [0.698, 10.889, 25.246], [2.648, 4.01, 25.26], [7.755, 2.98, 25.257], [4.836, 1.95, 25.253], [3.378, 7.103, 25.251], [0.458, 6.07, 25.256], [5.567, 5.039, 25.259], [4.107, 10.204, 25.246], [1.188, 9.17, 25.246], [6.298, 8.136, 25.247], [1.917, 0.919, 25.249], [7.025, -0.114, 25.252], [3.864, 5.38, 27.015], [0.944, 4.35, 27.022], [6.049, 3.32, 27.022], [4.598, 8.475, 26.988], [1.669, 7.439, 26.997], [6.783, 6.409, 27.013], [5.326, 0.235, 26.999], [2.399, 10.553, 26.986], [7.512, 9.513, 26.992], [3.133, 2.292, 27.017], [8.237, 1.262, 27.013]]}}, {"contact_face": "(0001)", "contact_strains_percent": [4.5, -4.0], "area_angstrom2": 68.3, "formula": "B64Ge78Hf40", "electron_barrier_eV": 0.41, "hole_barrier_eV": 0.24, "interface_energy_J_per_m2": 1.68, "k_mesh": [6, 2, 1], "largest_force_eV_per_angstrom": 0.072, "relaxation_settled": true, "thickest_mixed_layer_angstrom": 0.0, "contact_atoms": 104, "contact_atoms_over_3.6_angstrom_from_the_semiconductors": 88, "structure_from_the_learned_potential": {"lattice_angstrom": [[0.0, 5.676, 0.0], [-12.04, 0.0, 0.0], [5.013, -0.001, 42.509]], "species": ["B", "B", "B", "B", "B", "B", "B", "B", "B", "B", "B", "B", "B", "B", "B", "B", "Hf", "Hf", "Hf", "Hf", "Hf", "Hf", "Hf", "Hf", "Ge", "Ge", "Ge", "Ge", "Ge", "Ge", "Ge", "Ge", "Ge", "Ge", "Ge", "Ge", "Ge", "Ge", "Ge", "Ge", "Ge", "Ge", "Ge", "Ge", "Ge", "Ge", "Ge", "Ge", "Ge", "Ge", "Ge", "Ge", "Ge", "Ge", "Ge", "Ge", "Ge", "Ge", "Ge", "Ge", "Ge", "Ge", "Ge", "Ge", "Ge", "Ge", "Ge", "Ge", "Ge", "Ge", "Ge", "Ge", "Ge", "Ge", "Ge", "Ge", "Ge", "Ge", "Ge", "Ge", "Ge", "Ge", "Ge", "Ge", "Ge", "Ge", "Ge", "Ge", "Ge", "Ge", "Ge", "Ge", "Ge", "Ge", "Ge", "Ge", "Ge", "Ge", "Ge", "Ge", "Ge", "Ge", "Hf", "Hf", "Hf", "Hf", "Hf", "Hf", "Hf", "Hf", "B", "B", "B", "B", "B", "B", "B", "B", "B", "B", "B", "B", "B", "B", "B", "B", "Hf", "Hf", "Hf", "Hf", "Hf", "Hf", "Hf", "Hf", "B", "B", "B", "B", "B", "B", "B", "B", "B", "B", "B", "B", "B", "B", "B", "B", "Hf", "Hf", "Hf", "Hf", "Hf", "Hf", "Hf", "Hf", "B", "B", "B", "B", "B", "B", "B", "B", "B", "B", "B", "B", "B", "B", "B", "B", "Hf", "Hf", "Hf", "Hf", "Hf", "Hf", "Hf", "Hf"], "cartesian_positions_angstrom": [[-10.025, 2.676, -16.088], [-1.002, 2.693, -16.066], [-7.008, 2.693, -16.065], [-8.52, 1.771, -16.068], [-11.529, 1.772, -16.068], [-7.019, 4.651, -16.064], [-0.99, 4.651, -16.065], [-10.025, 4.639, -16.066], [-11.526, 5.545, -16.059], [-8.523, 5.545, -16.059], [-2.499, 5.559, -16.044], [-4.004, 4.638, -16.044], [-5.51, 5.559, -16.044], [-2.506, 1.804, -16.038], [-5.503, 1.803, -16.038], [-4.005, 2.716, -16.02], [-11.523, 3.631, -14.455], [-8.528, 3.63, -14.454], [-5.555, 3.72, -14.375], [-2.453, 3.721, -14.375], [-0.987, 0.849, -14.342], [-7.02, 0.847, -14.341], [-4.003, 0.806, -14.317], [-10.024, 0.836, -14.326], [-8.041, 4.889, -12.276], [-12.012, 4.885, -12.274], [-10.032, 2.958, -12.233], [-5.394, 2.127, -12.211], [-2.621, 2.131, -12.21], [-4.007, 4.375, -12.159], [-10.033, 1.602, -10.111], [-12.03, 0.123, -10.055], [-8.034, 0.126, -10.055], [-5.93, 1.347, -9.981], [-2.092, 1.345, -9.982], [-4.011, 5.483, -9.937], [-8.033, 4.296, -8.076], [-12.032, 4.295, -8.075], [-1.99, 2.828, -8.032], [-6.036, 2.829, -8.031], [-10.033, 2.882, -8.023], [-4.012, 4.162, -7.94], [-2.007, 1.419, -6.02], [-10.033, 1.419, -6.02], [-6.02, 1.419, -6.02], [0.0, 0.0, -6.02], [-8.027, 0.0, -6.02], [-4.013, 0.0, -6.02], [0.0, 4.257, -4.013], [-8.027, 4.257, -4.013], [-4.013, 4.257, -4.013], [-10.033, 2.838, -4.013], [-6.02, 2.838, -4.013], [-2.007, 2.838, -4.013], [-10.033, 1.419, -2.007], [-6.02, 1.419, -2.007], [-2.007, 1.419, -2.007], [-8.027, 0.0, -2.007], [-4.013, 0.0, -2.007], [0.0, 0.0, -2.007], [-8.027, 4.257, 0.0], [-4.013, 4.257, 0.0], [0.0, 4.257, 0.0], [-6.02, 2.838, 0.0], [-2.007, 2.838, 0.0], [-10.033, 2.838, 0.0], [-6.02, 1.419, 2.007], [-2.007, 1.419, 2.007], [-10.033, 1.419, 2.007], [-4.013, 0.0, 2.007], [0.0, 0.0, 2.007], [-8.027, 0.0, 2.007], [-4.013, 4.257, 4.013], [0.0, 4.257, 4.013], [-8.027, 4.257, 4.013], [-2.007, 2.838, 4.013], [-10.033, 2.838, 4.013], [-6.02, 2.838, 4.013], [-2.007, 1.419, 6.02], [-10.033, 1.419, 6.02], [-6.02, 1.419, 6.02], [0.0, 0.0, 6.02], [-8.027, 0.0, 6.02], [-4.013, 0.0, 6.02], [-8.028, 4.162, 7.939], [-2.01, 2.884, 8.021], [-10.052, 2.829, 8.029], [-6.005, 2.83, 8.03], [-0.01, 4.296, 8.074], [-4.009, 4.298, 8.075], [-8.03, 5.48, 9.936], [-9.95, 1.343, 9.976], [-6.108, 1.341, 9.976], [-0.013, 0.121, 10.056], [-4.004, 0.122, 10.057], [-2.008, 1.604, 10.108], [-8.03, 4.369, 12.153], [-9.396, 2.122, 12.2], [-6.653, 2.125, 12.201], [-2.003, 2.968, 12.225], [-3.986, 4.885, 12.274], [-0.021, 4.885, 12.275], [-2.006, 0.828, 14.32], [-8.025, 0.802, 14.315], [-11.041, 0.845, 14.335], [-5.011, 0.845, 14.337], [-9.578, 3.714, 14.37], [-6.476, 3.715, 14.371], [-3.504, 3.623, 14.451], [-0.509, 3.623, 14.452], [-8.026, 2.712, 16.016], [-9.525, 1.798, 16.034], [-6.527, 1.798, 16.034], [-9.532, 5.555, 16.039], [-6.52, 5.554, 16.04], [-8.026, 4.633, 16.04], [-0.504, 5.541, 16.053], [-3.508, 5.541, 16.054], [-2.006, 4.635, 16.06], [-11.04, 4.648, 16.059], [-3.511, 1.765, 16.062], [-5.012, 4.647, 16.059], [-0.501, 1.765, 16.062], [-11.03, 2.688, 16.061], [-5.022, 2.688, 16.061], [-2.006, 2.67, 16.083], [-8.025, 0.837, 17.774], [-6.525, 3.668, 17.776], [-11.031, 0.827, 17.779], [-9.526, 3.668, 17.776], [-2.005, 0.818, 17.786], [-0.498, 3.664, 17.784], [-5.02, 0.827, 17.779], [-3.512, 3.663, 17.785], [-6.52, 1.792, 19.514], [-5.015, 4.627, 19.516], [-9.528, 1.792, 19.514], [-8.024, 4.63, 19.513], [-0.497, 1.789, 19.517], [-11.032, 4.627, 19.516], [-3.51, 1.788, 19.517], [-2.003, 4.624, 19.518], [-6.52, 5.543, 19.513], [-5.015, 2.705, 19.515], [-9.528, 5.544, 19.514], [-8.024, 2.706, 19.514], [-0.497, 5.541, 19.519], [-11.032, 2.706, 19.516], [-3.51, 5.54, 19.519], [-2.003, 2.703, 19.519], [-8.025, 0.83, 21.251], [-6.52, 3.667, 21.251], [-11.032, 0.83, 21.255], [-9.528, 3.668, 21.253], [-2.002, 0.828, 21.254], [-0.497, 3.667, 21.255], [-5.015, 0.828, 21.253], [-3.508, 3.665, 21.253], [-6.518, 1.79, 22.988], [-5.012, 4.626, 22.986], [-9.528, 1.793, 22.991], [-8.023, 4.628, 22.989], [-0.496, 1.792, 22.991], [-11.032, 4.631, 22.992], [-3.506, 1.789, 22.988], [-2.001, 4.628, 22.989], [-6.518, 5.542, 22.986], [-5.012, 2.704, 22.986], [-9.528, 5.545, 22.992], [-8.024, 2.707, 22.989], [-0.496, 5.544, 22.992], [-11.032, 2.707, 22.992], [-3.506, 5.542, 22.987], [-2.001, 2.706, 22.99], [-8.026, 0.83, 24.728], [-6.519, 3.666, 24.722], [-11.032, 0.839, 24.734], [-9.532, 3.67, 24.731], [-1.998, 0.829, 24.729], [-0.492, 3.67, 24.731], [-5.012, 0.821, 24.721], [-3.505, 3.665, 24.722]]}, "structure_relaxed_in_r2scan": {"lattice_angstrom": [[0.0, 5.676, 0.0], [-12.04, 0.0, 0.0], [5.013, 0.003, 42.544]], "species": ["B", "B", "B", "B", "B", "B", "B", "B", "B", "B", "B", "B", "B", "B", "B", "B", "Hf", "Hf", "Hf", "Hf", "Hf", "Hf", "Hf", "Hf", "Ge", "Ge", "Ge", "Ge", "Ge", "Ge", "Ge", "Ge", "Ge", "Ge", "Ge", "Ge", "Ge", "Ge", "Ge", "Ge", "Ge", "Ge", "Ge", "Ge", "Ge", "Ge", "Ge", "Ge", "Ge", "Ge", "Ge", "Ge", "Ge", "Ge", "Ge", "Ge", "Ge", "Ge", "Ge", "Ge", "Ge", "Ge", "Ge", "Ge", "Ge", "Ge", "Ge", "Ge", "Ge", "Ge", "Ge", "Ge", "Ge", "Ge", "Ge", "Ge", "Ge", "Ge", "Ge", "Ge", "Ge", "Ge", "Ge", "Ge", "Ge", "Ge", "Ge", "Ge", "Ge", "Ge", "Ge", "Ge", "Ge", "Ge", "Ge", "Ge", "Ge", "Ge", "Ge", "Ge", "Ge", "Ge", "Hf", "Hf", "Hf", "Hf", "Hf", "Hf", "Hf", "Hf", "B", "B", "B", "B", "B", "B", "B", "B", "B", "B", "B", "B", "B", "B", "B", "B", "Hf", "Hf", "Hf", "Hf", "Hf", "Hf", "Hf", "Hf", "B", "B", "B", "B", "B", "B", "B", "B", "B", "B", "B", "B", "B", "B", "B", "B", "Hf", "Hf", "Hf", "Hf", "Hf", "Hf", "Hf", "Hf", "B", "B", "B", "B", "B", "B", "B", "B", "B", "B", "B", "B", "B", "B", "B", "B", "Hf", "Hf", "Hf", "Hf", "Hf", "Hf", "Hf", "Hf"], "cartesian_positions_angstrom": [[-10.023, 2.661, -16.084], [-0.998, 2.691, -16.063], [-7.008, 2.691, -16.065], [-8.518, 1.752, -16.062], [-11.528, 1.752, -16.062], [-7.015, 4.639, -16.069], [-0.991, 4.638, -16.069], [-10.023, 4.612, -16.074], [-11.523, 5.538, -16.068], [-8.523, 5.538, -16.067], [-2.498, 5.561, -16.039], [-4.003, 4.632, -16.039], [-5.507, 5.561, -16.039], [-2.504, 1.793, -16.048], [-5.502, 1.793, -16.049], [-4.003, 2.723, -16.033], [-11.524, 3.623, -14.437], [-8.52, 3.624, -14.436], [-5.555, 3.702, -14.366], [-2.452, 3.702, -14.365], [-0.988, 0.839, -14.346], [-7.018, 0.836, -14.347], [-4.002, 0.813, -14.317], [-10.023, 0.822, -14.328], [-8.018, 4.851, -12.252], [-12.029, 4.852, -12.253], [-10.026, 2.965, -12.203], [-5.343, 2.125, -12.187], [-2.668, 2.126, -12.187], [-4.005, 4.421, -12.138], [-10.027, 1.594, -10.1], [-12.016, 0.114, -10.033], [-8.039, 0.114, -10.033], [-5.937, 1.35, -9.965], [-2.077, 1.349, -9.965], [-4.007, 5.515, -9.913], [-8.032, 4.292, -8.056], [-12.029, 4.292, -8.056], [-1.986, 2.834, -8.021], [-6.035, 2.834, -8.021], [-10.03, 2.88, -8.018], [-4.01, 4.167, -7.933], [-2.007, 1.419, -6.02], [-10.033, 1.419, -6.02], [-6.02, 1.419, -6.02], [0.0, 0.0, -6.02], [-8.027, 0.0, -6.02], [-4.013, 0.0, -6.02], [0.0, 4.257, -4.013], [-8.027, 4.257, -4.013], [-4.013, 4.257, -4.013], [-10.033, 2.838, -4.013], [-6.02, 2.838, -4.013], [-2.007, 2.838, -4.013], [-10.033, 1.419, -2.007], [-6.02, 1.419, -2.007], [-2.007, 1.419, -2.007], [-8.027, 0.0, -2.007], [-4.013, 0.0, -2.007], [0.0, 0.0, -2.007], [-8.027, 4.257, 0.0], [-4.013, 4.257, 0.0], [0.0, 4.257, 0.0], [-6.02, 2.838, 0.0], [-2.007, 2.838, 0.0], [-10.033, 2.838, 0.0], [-6.02, 1.419, 2.007], [-2.007, 1.419, 2.007], [-10.033, 1.419, 2.007], [-4.013, 0.0, 2.007], [0.0, 0.0, 2.007], [-8.027, 0.0, 2.007], [-4.013, 4.257, 4.013], [0.0, 4.257, 4.013], [-8.027, 4.257, 4.013], [-2.007, 2.838, 4.013], [-10.033, 2.838, 4.013], [-6.02, 2.838, 4.013], [-2.007, 1.419, 6.02], [-10.033, 1.419, 6.02], [-6.02, 1.419, 6.02], [0.0, 0.0, 6.02], [-8.027, 0.0, 6.02], [-4.013, 0.0, 6.02], [-8.026, 4.166, 7.93], [-2.006, 2.881, 8.014], [-10.05, 2.835, 8.018], [-6.001, 2.836, 8.018], [-0.008, 4.291, 8.053], [-4.004, 4.292, 8.053], [-8.025, 5.516, 9.906], [-9.955, 1.349, 9.958], [-6.094, 1.349, 9.957], [-0.017, 0.115, 10.026], [-3.993, 0.115, 10.026], [-2.005, 1.594, 10.094], [-8.023, 4.424, 12.129], [-9.36, 2.126, 12.177], [-6.684, 2.128, 12.177], [-2.0, 2.968, 12.192], [-4.013, 4.848, 12.241], [0.003, 4.852, 12.242], [-2.001, 0.822, 14.314], [-8.022, 0.814, 14.306], [-11.037, 0.839, 14.334], [-5.005, 0.837, 14.334], [-9.572, 3.702, 14.354], [-6.469, 3.703, 14.354], [-3.503, 3.625, 14.425], [-0.499, 3.623, 14.425], [-8.021, 2.724, 16.019], [-9.52, 1.794, 16.034], [-6.522, 1.793, 16.035], [-9.525, 5.561, 16.025], [-6.516, 5.562, 16.025], [-8.021, 4.633, 16.026], [-0.501, 5.539, 16.054], [-3.5, 5.538, 16.053], [-2.001, 4.612, 16.061], [-11.033, 4.639, 16.056], [-3.505, 1.752, 16.048], [-5.009, 4.64, 16.055], [-0.496, 1.753, 16.048], [-11.026, 2.691, 16.05], [-5.016, 2.691, 16.051], [-2.001, 2.661, 16.071], [-8.021, 0.834, 17.771], [-6.517, 3.663, 17.778], [-11.026, 0.823, 17.785], [-9.524, 3.665, 17.779], [-2.0, 0.816, 17.794], [-0.494, 3.659, 17.792], [-5.015, 0.824, 17.785], [-3.507, 3.658, 17.792], [-6.517, 1.787, 19.521], [-5.013, 4.622, 19.525], [-9.525, 1.787, 19.521], [-8.02, 4.622, 19.52], [-0.494, 1.783, 19.526], [-11.027, 4.622, 19.527], [-3.505, 1.784, 19.526], [-2.0, 4.62, 19.527], [-6.518, 5.542, 19.521], [-5.013, 2.703, 19.526], [-9.522, 5.542, 19.521], [-8.021, 2.705, 19.519], [-0.494, 5.538, 19.524], [-11.028, 2.704, 19.527], [-3.507, 5.539, 19.525], [-1.999, 2.701, 19.529], [-8.022, 0.826, 21.263], [-6.516, 3.664, 21.263], [-11.028, 0.826, 21.264], [-9.525, 3.665, 21.264], [-1.998, 0.824, 21.267], [-0.494, 3.664, 21.265], [-5.012, 0.824, 21.26], [-3.505, 3.662, 21.264], [-6.516, 1.784, 23.001], [-5.01, 4.622, 23.0], [-9.526, 1.788, 23.006], [-8.023, 4.623, 23.001], [-0.493, 1.788, 23.007], [-11.03, 4.623, 23.008], [-3.505, 1.784, 23.002], [-1.997, 4.623, 23.002], [-6.517, 5.54, 23.003], [-5.011, 2.702, 22.998], [-9.528, 5.543, 23.006], [-8.022, 2.705, 23.001], [-0.492, 5.543, 23.006], [-11.029, 2.706, 23.008], [-3.503, 5.54, 23.003], [-1.998, 2.704, 23.002], [-8.024, 0.825, 24.743], [-6.516, 3.661, 24.736], [-11.029, 0.836, 24.757], [-9.526, 3.667, 24.75], [-1.996, 0.826, 24.743], [-0.494, 3.665, 24.75], [-5.011, 0.818, 24.735], [-3.503, 3.66, 24.737]]}}], "notes_on_the_results": {"notes": ["at electron barriers under 0.28 eV the Fermi level is inside r²SCAN's own conduction band, whose electrons may hold the barrier up", "the search could add or remove atoms at the chemical potentials given, as if from a reservoir, and the interface energy includes what that gained; had the two crystals been their only source, with pure elements left over, the same cells would give 3.23 J/m², or less if those elements reacted in turn"]}, "run_times": ["structure search with the learned potential PET-MAD, 10 runs (170 to 267 atoms): 803 to 1,410 s each on 16 vCPUs (AMD EPYC).", "r²SCAN relaxation in our DFT code, 3 runs (170 to 230 atoms): 219 to 651 s each on 16 vCPUs (AMD EPYC).", "r²SCAN single point in our DFT code (170 atoms): 2,108 s on 16 vCPUs (Intel Xeon).", "r²SCAN single point in our DFT code, 2 runs (230 to 267 atoms): 307 to 454 s each on 60 vCPUs (AMD EPYC).", "r²SCAN relaxation in our DFT code (267 atoms): 2,890 s on 60 vCPUs (AMD EPYC).", "r²SCAN single point in our DFT code (182 atoms): 428 s on 16 vCPUs (AMD EPYC)."]}